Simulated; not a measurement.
{"material": "Ge/Al₀.₀₆₂₅Ga₀.₉₃₇₅As₀.₈₁₂₅P₀.₁₈₇₅ on Ge(110)", "family": "junctions between semiconductors of different families", "design": {"substrate": "Ge", "face": "110", "first": "Ge", "second": "Al0.0625Ga0.9375As0.8125P0.1875"}, "junction": "Ge/Al₀.₀₆₂₅Ga₀.₉₃₇₅As₀.₈₁₂₅P₀.₁₈₇₅ on Ge(110)", "substrate": "Ge", "face": "110", "method": "VASP. Each layer is strained to the substrate's lattice and relaxed in r²SCAN+rVV10. Its band edges are HSE06's, plus the shift that spin–orbit coupling gives the valence edge in r²SCAN. A superlattice of the two, relaxed in r²SCAN, lines them up. An alloy's conduction edge is the centre of its lowest unfolded valley. Its valence edge comes from the centre of its cell's three top levels, split again by the standard three-band formula, with its parents' calculated splitting under this strain and the cell's own strength of spin–orbit coupling.", "check_against_measurements": {"summary": "Against 14 measured junctions between families, the barrier for holes missed by 0.38 eV on average and by up to 0.75. Ten have germanium or its tin alloy as one side, six of them from one laboratory, and all ten steps came out too large in size. Only two join a III–V to a II–VI, and both came out about 0.2 eV too small. The other two, with silicon and copper chloride, came out 0.6 eV too small, and silicon-rich layers were left out of these rules after that was seen. Ten were measured on (001), where the offset depends on the interface's make-up, and all were calculated on (110). Barriers for electrons missed by 0.34 on average, their changes were no better than predicting none, and the gaps weren't scored.", "properties": {"barrier for holes": {"bar": "missed, with values 0.38 eV off on average against a bar of 0.34, though its error in a change is 0.17 where predicting no change has 0.49", "least_change_taken_as_resolved": "0.65 eV"}}, "failed": {"barrier for electrons": "an error in a change of 0.34 eV, against a bar of 0.17 and 0.33 for predicting no change"}}, "limits": "The atoms are at rest and the interfaces abrupt. Each layer is taken as coherent and uniform, whether or not it could be grown so. This method's gaps are mostly too small, by up to about 0.3 eV in cubic III–V compounds, 0.5 in cubic II–VI ones and 0.9 in ZnO, so it can close a narrow gap that is really open. Real interfaces between families mix and dope each other, which is left out. Against the centre of the top levels in cells of 256 atoms, in r²SCAN without spin–orbit coupling, an alloy's valence edge was mostly within 0.04 eV, but up to 0.12 too low in alloys of very unlike anions, whose highest, partly localised level lay up to 0.18 above it. The small cell also mixes the valleys, so the conduction edge can lie 0.3 eV above the cell's lowest level, and is then uncertain by about 0.1.", "definition": "A barrier is the step in energy that a carrier meets in passing from the first layer into the second, as the mean of the superlattice's two interfaces. For electrons it is the second layer's conduction edge less the first's, and for holes the first layer's valence edge less the second's.", "barriers_eV": {"HSE06": {"electrons": 0.106, "holes": 0.661}, "HSE06 with spin–orbit coupling": {"electrons": 0.106, "holes": 0.682}}, "alignment_as_calculated": "of type I, with both carriers in the first layer, though its smaller barrier is near enough to zero for the method's error to change the type", "first_layer": {"material": "Ge", "cell": "four atoms", "unstrained_a_by_Vegards_law_A": 5.65, "mean_strain_in_plane_percent": 0.0, "strain_along_growth_axis_percent": -0.0, "mean_tensile_stress_in_plane_GPa": -0.1, "mean_bond_lengths_A": {"Ge–Ge": 2.447}, "band_gap_eV": {"HSE06": 0.812, "HSE06 with spin–orbit coupling": 0.716}, "HSE06_valleys_above_conduction_edge_eV": {"L": [-0.0, -0.0, 0.0, 0.0], "Γ": [0.09], "Δ": [0.24, 0.24, 0.24], "X": [0.44, 0.44, 0.44]}, "r2SCAN_splitting_of_top_two_valence_bands_eV": 0.0, "structure_before_relaxing": {"cell_A": [[3.995, 0.0, 0.0], [0.0, 5.65, 0.0], [0.0, 0.0, 3.995]], "symbols": ["Ge", "Ge", "Ge", "Ge"], "positions_A": [[0.0, 0.0, 0.999], [0.0, 1.412, 2.996], [1.998, 2.825, 2.996], [1.998, 4.238, 0.999]]}, "structure_after_relaxing": {"cell_A": [[3.995, 0.0, 0.0], [0.0, 5.65, 0.0], [0.0, 0.0, 3.995]], "symbols": ["Ge", "Ge", "Ge", "Ge"], "positions_A": [[0.0, 0.0, 0.999], [0.0, 1.412, 2.996], [1.998, 2.825, 2.996], [1.998, 4.238, 0.999]]}}, "second_layer": {"material": "Al0.0625Ga0.9375As0.8125P0.1875", "cell": "one special quasirandom structure of 32 atoms", "unstrained_a_by_Vegards_law_A": 5.612, "mean_strain_in_plane_percent": 0.68, "strain_along_growth_axis_percent": -0.4, "mean_tensile_stress_in_plane_GPa": 1.2, "mean_bond_lengths_A": {"Al–As": 2.453, "Al–P": 2.388, "Ga–As": 2.45, "Ga–P": 2.384}, "band_gap_eV": {"HSE06": 1.579, "HSE06 with spin–orbit coupling": 1.505}, "HSE06_valleys_above_conduction_edge_eV": {"Γ": [0.0], "L": [0.2, 0.2, 0.31, 0.3], "Δ": [0.42, 0.42, 0.44], "X": [0.44, 0.44, 0.45]}, "splitting_of_top_two_valence_bands_from_its_parents_under_this_strain_eV": 0.052, "small_cells_own_highest_level_above_the_valence_edge_eV": 0.006, "structure_before_relaxing": {"cell_A": [[7.99, 0.0, 0.0], [0.0, 11.3, 0.0], [0.0, 0.0, 7.904]], "symbols": ["Al", "As", "Ga", "As", "Ga", "As", "Ga", "As", "Ga", "As", "Ga", "P", "Ga", "As", "Ga", "As", "Ga", "As", "Ga", "As", "Ga", "P", "Ga", "As", "Ga", "As", "Ga", "As", "Ga", "P", "Ga", "As"], "positions_A": [[0.0, 0.0, 0.988], [0.0, 1.412, 2.964], [1.998, 2.825, 2.964], [1.998, 4.238, 0.988], [0.0, 0.0, 4.94], [0.0, 1.412, 6.916], [1.998, 2.825, 6.916], [1.998, 4.238, 4.94], [0.0, 5.65, 0.988], [0.0, 7.062, 2.964], [1.998, 8.475, 2.964], [1.998, 9.888, 0.988], [0.0, 5.65, 4.94], [0.0, 7.062, 6.916], [1.998, 8.475, 6.916], [1.998, 9.888, 4.94], [3.995, 0.0, 0.988], [3.995, 1.412, 2.964], [5.993, 2.825, 2.964], [5.993, 4.238, 0.988], [3.995, 0.0, 4.94], [3.995, 1.412, 6.916], [5.993, 2.825, 6.916], [5.993, 4.238, 4.94], [3.995, 5.65, 0.988], [3.995, 7.062, 2.964], [5.993, 8.475, 2.964], [5.993, 9.888, 0.988], [3.995, 5.65, 4.94], [3.995, 7.062, 6.916], [5.993, 8.475, 6.916], [5.993, 9.888, 4.94]]}, "structure_after_relaxing": {"cell_A": [[7.99, 0.0, 0.0], [0.0, 11.3, 0.0], [0.0, 0.0, 7.905]], "symbols": ["Al", "As", "Ga", "As", "Ga", "As", "Ga", "As", "Ga", "As", "Ga", "P", "Ga", "As", "Ga", "As", "Ga", "As", "Ga", "As", "Ga", "P", "Ga", "As", "Ga", "As", "Ga", "As", "Ga", "P", "Ga", "As"], "positions_A": [[0.05, -0.056, 0.978], [0.008, 1.404, 2.954], [2.007, 2.833, 2.967], [2.013, 4.242, 0.973], [0.002, -0.011, 4.952], [0.007, 1.408, 6.929], [2.044, 2.785, 6.915], [2.014, 4.244, 4.957], [-0.001, 5.635, 0.976], [0.007, 7.078, 2.956], [2.009, 8.516, 2.92], [2.015, 9.887, 0.97], [0.006, 5.646, 4.951], [0.005, 7.082, 6.923], [2.045, 8.469, 6.957], [2.012, 9.891, 4.954], [3.951, -0.007, 0.944], [3.988, 1.404, 2.956], [5.984, 2.822, 2.959], [5.977, 4.242, 0.973], [3.992, 0.032, 4.983], [3.986, 1.402, 6.924], [5.945, 2.774, 6.924], [5.976, 4.242, 4.956], [3.995, 5.683, 0.946], [3.988, 7.076, 2.96], [5.982, 8.483, 2.961], [5.98, 9.897, 0.972], [3.988, 5.692, 4.986], [3.988, 7.076, 6.924], [5.943, 8.435, 6.919], [5.977, 9.893, 4.956]]}}, "superlattice_before_relaxing": {"cell_A": [[7.99, 0.0, 0.0], [0.0, 11.3, 0.0], [0.0, 0.0, 31.79]], "symbols": ["Ge", "Ge", "Ge", "Ge", "Ge", "Ge", "Ge", "Ge", "Ge", "Ge", "Ge", "Ge", "Ge", "Ge", "Ge", "Ge", "Ge", "Ge", "Ge", "Ge", "Ge", "Ge", "Ge", "Ge", "Ge", "Ge", "Ge", "Ge", "Ge", "Ge", "Ge", "Ge", "Ge", "Ge", "Ge", "Ge", "Ge", "Ge", "Ge", "Ge", "Ge", "Ge", "Ge", "Ge", "Ge", "Ge", "Ge", "Ge", "Ge", "Ge", "Ge", "Ge", "Ge", "Ge", "Ge", "Ge", "Ge", "Ge", "Ge", "Ge", "Ge", "Ge", "Ge", "Ge", "Al", "As", "Ga", "As", "Ga", "As", "Ga", "As", "Ga", "As", "Ga", "P", "Ga", "As", "Ga", "As", "Ga", "As", "Ga", "As", "Ga", "P", "Ga", "As", "Ga", "As", "Ga", "As", "Ga", "P", "Ga", "As", "Al", "As", "Ga", "As", "Ga", "As", "Ga", "As", "Ga", "As", "Ga", "P", "Ga", "As", "Ga", "As", "Ga", "As", "Ga", "As", "Ga", "P", "Ga", "As", "Ga", "As", "Ga", "As", "Ga", "P", "Ga", "As"], "positions_A": [[7.99, 0.0, 0.999], [7.99, 1.412, 2.996], [1.998, 2.825, 2.996], [1.998, 4.238, 0.999], [7.99, 0.0, 4.994], [7.99, 1.412, 6.992], [1.998, 2.825, 6.992], [1.998, 4.238, 4.994], [7.99, 0.0, 8.989], [7.99, 1.412, 10.987], [1.998, 2.825, 10.987], [1.998, 4.238, 8.989], [7.99, 0.0, 12.984], [7.99, 1.412, 14.982], [1.998, 2.825, 14.982], [1.998, 4.238, 12.984], [7.99, 5.65, 0.999], [7.99, 7.062, 2.996], [1.998, 8.475, 2.996], [1.998, 9.888, 0.999], [7.99, 5.65, 4.994], [7.99, 7.062, 6.992], [1.998, 8.475, 6.992], [1.998, 9.888, 4.994], [7.99, 5.65, 8.989], [7.99, 7.062, 10.987], [1.998, 8.475, 10.987], [1.998, 9.888, 8.989], [7.99, 5.65, 12.984], [7.99, 7.062, 14.982], [1.998, 8.475, 14.982], [1.998, 9.888, 12.984], [3.995, 0.0, 0.999], [3.995, 1.412, 2.996], [5.993, 2.825, 2.996], [5.993, 4.238, 0.999], [3.995, 0.0, 4.994], [3.995, 1.412, 6.992], [5.993, 2.825, 6.992], [5.993, 4.238, 4.994], [3.995, 0.0, 8.989], [3.995, 1.412, 10.987], [5.993, 2.825, 10.987], [5.993, 4.238, 8.989], [3.995, 0.0, 12.984], [3.995, 1.412, 14.982], [5.993, 2.825, 14.982], [5.993, 4.238, 12.984], [3.995, 5.65, 0.999], [3.995, 7.062, 2.996], [5.993, 8.475, 2.996], [5.993, 9.888, 0.999], [3.995, 5.65, 4.994], [3.995, 7.062, 6.992], [5.993, 8.475, 6.992], [5.993, 9.888, 4.994], [3.995, 5.65, 8.989], [3.995, 7.062, 10.987], [5.993, 8.475, 10.987], [5.993, 9.888, 8.989], [3.995, 5.65, 12.984], [3.995, 7.062, 14.982], [5.993, 8.475, 14.982], [5.993, 9.888, 12.984], [0.05, 11.244, 16.958], [0.008, 1.404, 18.934], [2.007, 2.833, 18.948], [2.013, 4.242, 16.954], [0.002, 11.289, 20.932], [0.007, 1.408, 22.91], [2.044, 2.785, 22.896], [2.014, 4.244, 20.937], [7.99, 5.635, 16.957], [0.007, 7.078, 18.937], [2.009, 8.516, 18.901], [2.015, 9.887, 16.951], [0.006, 5.646, 20.931], [0.005, 7.082, 22.903], [2.045, 8.469, 22.937], [2.012, 9.891, 20.934], [3.951, 11.293, 16.925], [3.988, 1.404, 18.937], [5.984, 2.822, 18.939], [5.977, 4.242, 16.954], [3.992, 0.032, 20.964], [3.986, 1.402, 22.905], [5.945, 2.774, 22.904], [5.976, 4.242, 20.937], [3.995, 5.683, 16.926], [3.988, 7.076, 18.94], [5.982, 8.483, 18.942], [5.98, 9.897, 16.952], [3.988, 5.692, 20.966], [3.988, 7.076, 22.905], [5.943, 8.435, 22.9], [5.977, 9.893, 20.936], [0.05, 11.244, 24.863], [0.008, 1.404, 26.839], [2.007, 2.833, 26.852], [2.013, 4.242, 24.858], [0.002, 11.289, 28.837], [0.007, 1.408, 30.814], [2.044, 2.785, 30.8], [2.014, 4.244, 28.842], [7.99, 5.635, 24.861], [0.007, 7.078, 26.842], [2.009, 8.516, 26.806], [2.015, 9.887, 24.856], [0.006, 5.646, 28.836], [0.005, 7.082, 30.808], [2.045, 8.469, 30.842], [2.012, 9.891, 28.839], [3.951, 11.293, 24.829], [3.988, 1.404, 26.842], [5.984, 2.822, 26.844], [5.977, 4.242, 24.858], [3.992, 0.032, 28.869], [3.986, 1.402, 30.809], [5.945, 2.774, 30.809], [5.976, 4.242, 28.842], [3.995, 5.683, 24.831], [3.988, 7.076, 26.845], [5.982, 8.483, 26.846], [5.98, 9.897, 24.857], [3.988, 5.692, 28.871], [3.988, 7.076, 30.809], [5.943, 8.435, 30.805], [5.977, 9.893, 28.841]]}, "superlattice_after_relaxing": {"cell_A": [[7.99, 0.0, 0.0], [0.0, 11.3, 0.0], [0.0, 0.0, 31.79]], "symbols": ["Ge", "Ge", "Ge", "Ge", "Ge", "Ge", "Ge", "Ge", "Ge", "Ge", "Ge", "Ge", "Ge", "Ge", "Ge", "Ge", "Ge", "Ge", "Ge", "Ge", "Ge", "Ge", "Ge", "Ge", "Ge", "Ge", "Ge", "Ge", "Ge", "Ge", "Ge", "Ge", "Ge", "Ge", "Ge", "Ge", "Ge", "Ge", "Ge", "Ge", "Ge", "Ge", "Ge", "Ge", "Ge", "Ge", "Ge", "Ge", "Ge", "Ge", "Ge", "Ge", "Ge", "Ge", "Ge", "Ge", "Ge", "Ge", "Ge", "Ge", "Ge", "Ge", "Ge", "Ge", "Al", "As", "Ga", "As", "Ga", "As", "Ga", "As", "Ga", "As", "Ga", "P", "Ga", "As", "Ga", "As", "Ga", "As", "Ga", "As", "Ga", "P", "Ga", "As", "Ga", "As", "Ga", "As", "Ga", "P", "Ga", "As", "Al", "As", "Ga", "As", "Ga", "As", "Ga", "As", "Ga", "As", "Ga", "P", "Ga", "As", "Ga", "As", "Ga", "As", "Ga", "As", "Ga", "P", "Ga", "As", "Ga", "As", "Ga", "As", "Ga", "P", "Ga", "As"], "positions_A": [[7.989, 0.003, 1.022], [7.991, 1.498, 2.973], [2.0, 2.918, 2.997], [2.014, 4.263, 0.962], [7.991, 0.083, 4.976], [7.991, 1.491, 6.977], [1.998, 2.904, 6.992], [1.996, 4.317, 4.997], [7.99, 0.08, 8.976], [7.99, 1.495, 10.969], [1.998, 2.907, 10.987], [1.999, 4.317, 8.988], [7.99, 0.098, 12.968], [8.001, 1.421, 15.015], [1.992, 2.849, 14.93], [1.998, 4.33, 12.982], [7.99, 5.653, 1.022], [7.99, 7.148, 2.972], [2.0, 8.568, 2.992], [2.014, 9.913, 0.953], [7.991, 5.734, 4.977], [7.991, 7.142, 6.979], [1.998, 8.555, 6.997], [1.996, 9.966, 4.997], [7.991, 5.729, 8.976], [7.989, 7.14, 10.974], [1.997, 8.552, 11.004], [1.998, 9.966, 9.0], [7.993, 5.744, 12.977], [7.995, 7.102, 15.008], [1.997, 8.532, 14.987], [1.995, 9.983, 13.0], [3.996, 0.056, 0.987], [3.995, 1.505, 2.971], [5.99, 2.918, 2.996], [5.977, 4.263, 0.959], [3.996, 0.076, 4.967], [3.995, 1.489, 6.97], [5.993, 2.904, 6.994], [5.995, 4.316, 4.997], [3.996, 0.081, 8.974], [3.996, 1.495, 10.971], [5.993, 2.911, 10.994], [5.992, 4.318, 8.991], [3.995, 0.09, 12.97], [3.984, 1.432, 15.007], [5.999, 2.829, 14.949], [5.992, 4.325, 13.0], [3.995, 5.705, 0.987], [3.996, 7.156, 2.97], [5.99, 8.569, 2.996], [5.977, 9.912, 0.96], [3.995, 5.727, 4.967], [3.995, 7.14, 6.97], [5.993, 8.555, 6.993], [5.995, 9.966, 4.997], [3.995, 5.731, 8.973], [3.997, 7.141, 10.973], [5.993, 8.555, 10.989], [5.993, 9.967, 8.99], [3.992, 5.744, 12.977], [3.99, 7.103, 15.009], [5.993, 8.501, 14.936], [5.995, 9.98, 12.981], [0.054, 11.217, 16.964], [0.008, 1.322, 18.967], [2.004, 2.742, 18.953], [1.996, 4.198, 16.978], [0.002, 11.207, 20.955], [0.006, 1.333, 22.925], [2.044, 2.709, 22.897], [2.015, 4.168, 20.937], [7.99, 5.629, 16.939], [0.008, 6.995, 18.966], [2.005, 8.427, 18.91], [2.003, 9.832, 16.979], [0.005, 5.566, 20.951], [0.006, 7.005, 22.918], [2.044, 8.394, 22.936], [2.014, 9.815, 20.935], [3.942, 11.239, 16.939], [3.988, 1.319, 18.969], [5.987, 2.731, 18.947], [5.995, 4.196, 16.982], [3.992, -0.043, 20.992], [3.987, 1.328, 22.926], [5.945, 2.699, 22.905], [5.974, 4.165, 20.937], [3.996, 5.625, 16.942], [3.987, 6.991, 18.972], [5.985, 8.39, 18.949], [5.989, 9.852, 16.981], [3.989, 5.618, 20.992], [3.987, 7.001, 22.925], [5.943, 8.36, 22.903], [5.975, 9.815, 20.937], [0.049, 11.17, 24.874], [0.009, 1.326, 26.852], [2.006, 2.757, 26.849], [2.013, 4.167, 24.858], [0.001, 11.2, 28.846], [-0.001, 1.38, 30.793], [2.051, 2.758, 30.841], [2.013, 4.16, 28.836], [7.99, 5.56, 24.874], [0.008, 7.004, 26.852], [2.008, 8.444, 26.789], [2.014, 9.815, 24.846], [0.002, 5.554, 28.836], [-0.001, 7.026, 30.791], [2.051, 8.407, 30.825], [2.013, 9.808, 28.816], [3.95, 11.217, 24.844], [3.986, 1.328, 26.854], [5.984, 2.74, 26.835], [5.977, 4.166, 24.856], [3.993, -0.051, 28.879], [3.996, 1.364, 30.797], [5.938, 2.762, 30.834], [5.976, 4.159, 28.82], [3.995, 5.608, 24.845], [3.987, 7.006, 26.854], [5.983, 8.409, 26.843], [5.98, 9.822, 24.856], [3.992, 5.604, 28.87], [3.996, 7.01, 30.795], [5.938, 8.405, 30.839], [5.977, 9.81, 28.837]]}, "run_times": ["r²SCAN+rVV10 relaxation of a strained layer in VASP, 2 runs (4 to 32 atoms): 65 to 1,525 s each on 16 vCPUs (AMD EPYC, Intel Xeon).", "r²SCAN and HSE06 levels of a strained layer in VASP, 2 runs (4 to 32 atoms): 246 to 1,778 s each on 16 vCPUs (AMD EPYC, Intel Xeon).", "r²SCAN levels of a strained layer, without and with spin–orbit coupling, in VASP, 2 runs (4 to 32 atoms): 62 to 872 s each on 16 vCPUs (AMD EPYC, Intel Xeon).", "r²SCAN relaxation of the superlattice in VASP (128 atoms): 2,443 s on 60 vCPUs (AMD EPYC)."]}